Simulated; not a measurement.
{"formula": "VCrCo2", "space_group": "P4/mmm", "property": "Bader charges", "method": {"name": "r²SCAN, with Bader's analysis of the density", "program": "our DFT code", "known_error": "In our tests on over 100 crystals, our DFT code's and VASP's mean charges of an element differed by 0.01 e in the median, and by about 0.3 e at most, in perchlorates, where our DFT code's match a calculation with all the electrons."}, "notes": ["A Bader charge is not an oxidation state: in a salt it's usually smaller, and in an alloy it also counts how the atoms share the space.", "Our own script averages the atoms' charges, and gives any maximum of the density on a bond between two like atoms of a non-metal or metalloid to those atoms.", "Electrons between the atoms, as in an electride, count as an atom's unless the density has a maximum there.", "The remaining notes are on the crystal's structure and ground state.", "r²SCAN puts the magnetic metals Cr, Fe and Co too low in energy beside many of their compounds, so one that has been made can seem unstable, most of all where that element is among its competing phases.", "r²SCAN can give a metal moments that are too large, or that the real one lacks, and can choose the wrong order."], "caution": "The crystal's structure or ground state is in some doubt; see the notes after the results.", "structure": {"cell": {"a": 4.044, "c": 2.887}, "sites": [["V", "1a", 0, 0, 0], ["Cr", "1c", 0.5, 0.5, 0], ["Co", "2e", 0, 0.5, 0.5]], "relaxed_in": "r²SCAN", "starting_structure": "a calculated one from the Alexandria database"}, "values": {"mean_charges_e": {"V": 0.98, "Cr": 0.57, "Co": -0.78}, "mean_basin_volumes_Å3": {"V": 9.8, "Cr": 10.6, "Co": 13.4}}, "ground_state": {"method": "r²SCAN", "program": "our DFT code", "energy_above_hull_meV_per_atom": 52, "magnetic_order": "ferromagnetic"}, "notes_on_the_results": {"notes": ["The remaining notes are on the crystal's structure and ground state.", "The crystal's relaxation moved far from the starting structure."]}, "run_times": {"this_property": ["Our DFT code, r²SCAN single point with Bader charges (4 atoms, 4,320 k-points, spin-polarised): 2.3 min on 4 vCPUs (Intel Xeon)."]}}